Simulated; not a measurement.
{"formula": "Rb3Ag2MgF9", "space_group": "P-3m1", "property": "band gap", "method": {"name": "HSE06, without phonons or spin–orbit coupling", "program": "dft", "known_error": "We have no test on such magnets, and in our tests on 44 magnetic insulators of 3d metals HSE06 missed the measured gap by 0.7 eV on average."}, "notes": ["Whether the gap is direct is judged in the zone of the magnetic cell, which is twice as large as the crystal's primitive cell and folds its bands.", "The remaining notes are on the crystal's structure and ground state.", "r²SCAN can choose the wrong magnetic order, or give one to a crystal that really has none."], "caution": "The crystal's structure or ground state is in some doubt; see the notes after the results.", "structure": {"cell": {"a": 6.015, "c": 7.376}, "sites": [["Rb", "1a", 0, 0, 0], ["Rb", "2d", "1/3", "2/3", 0.336], ["Ag", "2d", "1/3", "2/3", 0.8236], ["Mg", "1b", 0, 0, 0.5], ["F", "3e", 0.5, 0, 0], ["F", "6i", 0.1563, 0.8437, 0.656]], "relaxed_in": "r²SCAN", "starting_structure": "a calculated one from the Alexandria database"}, "values": {"band_gap_eV": 0.4, "gap_type": "direct", "least_direct_gap_eV": 0.4, "sizes_of_the_largest_moments_within_atomic_spheres_μB": {"Ag": 0.56, "F": 0.17}}, "ground_state": {"method": "r²SCAN", "program": "dft", "energy_above_hull_meV_per_atom": 17, "band_gap_eV": 0.26, "magnetic_order": "antiferromagnetic"}, "notes_on_the_results": {"notes": ["The remaining notes are on the crystal's structure and ground state.", "In its magnetic order, a distortion strains the crystal by up to 1.0% and shifts atoms by up to 0.03 Å, which is averaged out in the structure that is given."]}, "run_times": {"this_property": ["HSE06 single point with band energies, 3 runs (30 atoms, 18 k-points, spin-polarised): from 1.9 min (bands at 5 k-points) to 4.4 min (bands at 7 k-points) on 16 vCPUs (Intel Xeon), summing to 8.7 min.", "PBEsol+U single point, 2 runs (30 atoms, 8 k-points, spin-polarised): 7 to 23 s each on 4 vCPUs.", "PBEsol+U search for the lowest filling of the orbitals (30 atoms, 8 k-points, spin-polarised, light settings): 71 s on 4 vCPUs (Intel Xeon).", "Together these used 2.4 vCPU-hours."]}}